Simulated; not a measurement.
{"formula": "SrCaMnS3", "space_group": "Pnma", "property": "refractive index and optical absorption", "method": {"name": "r²SCAN by independent particles, moved to HSE06's gap, without excitons, local fields, phonons or spin–orbit coupling", "program": "dft", "known_error": "We have no test on magnets, and in our tests on 54 other crystals with direct gaps over 1.2 eV, it missed the refractive index measured below the gap by 3% on average."}, "notes": ["In a magnet one shift for all transitions is crude, and those within an ion's own shell, which colour many such crystals, are missing. Its magnetic order, with its orbitals, has less symmetry than the given structure, and so adds to any difference between polarisations. Domains, or warmth, would average that part out.", "The onsets share the error of HSE06's gap. In our tests on eight chalcogenides of divalent manganese, HSE06 missed the measured gap by 0.3 eV on average, and was about 1 eV too narrow in the one oxide.", "The remaining notes are on the crystal's structure and ground state.", "r²SCAN can choose the wrong magnetic order, or give one to a crystal that really has none."], "caution": "Some of these results are doubtful; see the notes after them.", "structure": {"cell": {"a": 8.466, "b": 4.063, "c": 15.875}, "sites": [["Sr", "4c", 0.0884, 0.25, 0.2125], ["Ca", "4c", 0.2311, 0.25, 0.9547], ["Mn", "4c", 0.1104, 0.25, 0.6263], ["S", "4c", 0.0272, 0.25, 0.4039], ["S", "4c", 0.1732, 0.25, 0.7747], ["S", "4c", 0.3668, 0.25, 0.5645]], "relaxed_in": "r²SCAN", "starting_structure": "a calculated one from the Open Quantum Materials Database"}, "values": {"refractive_index_at_long_wavelengths": 2.25, "electronic_permittivity": 5.06, "refractive_index_at_589_nm": 2.36, "refractive_index_at_589_nm_by_polarisation": {"along a": 2.34, "along b": 2.39, "along c": 2.35}, "birefringence_at_long_wavelengths": 0.032, "birefringence_at_589_nm": 0.045, "abbe_number": 15, "onset_of_direct_absorption_at_1_per_μm_eV": 3.38, "onset_above_band_gap_eV": 0.3, "onset_of_direct_absorption_at_10_per_μm_eV": 3.76, "direct_absorption_at_589_nm_per_μm": 0, "efficiency_of_an_ideal_solar_cell_0.5_μm_thick_by_direct_absorption_percent": 1.7}, "ground_state": {"method": "r²SCAN", "program": "dft", "energy_above_hull_meV_per_atom": 63, "magnetic_order": "antiferromagnetic"}, "notes_on_the_results": {"notes": ["Every transition is moved up by 0.84 eV, which makes the least direct gap 3.08 eV, as in HSE06. That is also its band gap.", "The transition across r²SCAN's least direct gap is forbidden or nearly so: its Kane energy 2|p|²/m is under 0.01 eV. The first transition at that point whose mean Kane energy is 1 eV or more lies 1.02 eV higher.", "Direct absorption that is under 1 per μm, but can still matter in a thick piece, begins at the least direct gap of 3.08 eV.", "The polarisations' onsets lie close together: their spread, from where one reaches 1 per μm to where all do, is 0.07 eV.", "Up to 10 eV, the mean ε₂, smoothed by 0.1 eV, has a peak of 6.7 at 7.6 eV.", "Sunlight (AM1.5G) offers 1.5 mA/cm² above the band gap of 3.08 eV, of which a film 500 nm thick on a mirror, with no reflection at its front, absorbs 0.7. With only the radiative loss of a perfect absorber with that gap, a film's efficiency would be 1.7%.", "The order of its spins splits polarisations that the given structure makes alike, so the spread of the onsets is unsure, and the birefringence may owe something to that order.", "The remaining notes are on the crystal's structure and ground state.", "Without a U, the gap in r²SCAN of a compound with moments on an open d shell can be several times too narrow."]}, "run_times": {"this_property": ["HSE06 single point with band energies (48 atoms, 6 k-points, bands at 7 k-points, spin-polarised): 2.6 min on 32 vCPUs (Intel Xeon).", "r²SCAN single point with independent-particle optics (48 atoms, 48 k-points, 24-point k-mesh for the optics, 534 bands, k·p interpolation between the k-points, spin-polarised): 3.8 min on 16 vCPUs (AMD EPYC).", "r²SCAN single point with independent-particle optics (48 atoms, 48 k-points, 1 k-point for the optics, 200 empty bands, spin-polarised): 3.0 min on 16 vCPUs (AMD EPYC).", "Together these used 3.2 vCPU-hours."]}}